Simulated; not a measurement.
{"formula": "AgGa8", "space_group": "I4/mmm", "property": "plasma frequency and Fermi velocity", "method": {"name": "r²SCAN", "program": "The DFT code and BoltzTraP2 26.3.1", "known_error": "In our tests on 28 metals, its plasma frequencies missed the measured ones by 13% in the median and were mostly too high, most of all in the magnets Fe and FeSn, at 1.7 and 2.6 times the measured."}, "notes": ["BoltzTraP2 interpolated the bands from 2112 irreducible k-points. The sums over the Fermi surface are at 300 K, without spin–orbit coupling. The plasma frequency is Drude's, unscreened. All electrons are taken to have one mean free path λ, which isn't calculated. Correlations that make electrons heavier are left out."], "values": {"plasma_frequency_eV": 8.91, "rms_fermi_velocity_1e5_m_per_s": 12.7, "resistivity_times_mean_free_path_1e-16_ohm_m2": 8.35, "lowest_plasma_frequency_eV": 8.68, "highest_plasma_frequency_eV": 9.35, "resistivity_times_mean_free_path_along_best_axis_1e-16_ohm_m2": 7.67, "resistivity_times_mean_free_path_along_worst_axis_1e-16_ohm_m2": 8.73}, "structure": {"cell": {"a": 8.8, "c": 4.094}, "sites": [["Ag", "2a", 0, 0, 0], ["Ga", "8h", 0.335, 0.335, 0], ["Ga", "8i", 0.3308, 0, 0]], "relaxed_in": "r²SCAN", "starting_structure": "a calculated one from the Alexandria database"}, "ground_state": {"method": "r²SCAN", "program": "dft", "energy_above_hull_meV_per_atom": 131, "magnetic_order": "none"}, "notes_on_the_results": {"notes": ["The plasma frequency is 8.68 eV in the ab plane and 9.35 along c, with a root mean square of 8.91. On their own k-mesh, these sums have 0.33 states per eV and atom at the Fermi level.", "The resistivity times λ is 8.73 × 10⁻¹⁶ Ω m² in the ab plane and 7.67 along c, with a harmonic mean of 8.35."]}, "run_times": {"this_property": ["r²SCAN single point with band energies (9 atoms, 320 k-points, bands at 78 k-points): 14 s on 4 vCPUs (AMD EPYC).", "r²SCAN single point with band energies, 9 runs (9 atoms, 320 k-points): from 7 s (bands at 134 k-points) to 19 s (bands at 1,056 k-points) on 16 vCPUs (AMD EPYC), summing to 2.2 min.", "BoltzTraP2, band interpolation and Boltzmann transport, 5 runs (9 atoms, 7 bands): from 13 s (78 irreducible k-points) to 47 s (2,112 irreducible k-points) on 4 vCPUs (AMD EPYC), summing to 1.9 min.", "Together these used 44 vCPU-minutes."]}}